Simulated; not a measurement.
{"formula": "LaAlO3", "space_group": "R-3c", "property": "point defect", "of": {"defect": "Zr on La's site"}, "method": {"name": "r²SCAN supercell at one k-point, searched from several starting structures in PBEsol, relaxed in VASP, given its energies by single points in our DFT code, corrected for its size, and set against HSE06's band edges, with VASP's changes of energy in a larger supercell of 200 atoms", "program": "VASP 6.6.1 for the supercells' structures, with our DFT code for their energies, our DFT code for the band edges and the permittivity, and pydefect 0.10.1 for the correction", "known_error": "Twenty donors' levels were 0.15 eV from measured ones on average, but the seven deeper than 0.1 eV were 0.4 off and the worst 1.4; formation energies were 0.5 eV off for Schottky and Frenkel pairs, nearly all in halides, and a like calculation of neutral oxygen vacancies was 0.8 eV off; those tests had no larger supercell. All those tests but the oxygen vacancies' had VASP's energies for the supercells, and not our DFT code's. The cells weren't relaxed again in our DFT code, which would usually change the energies only slightly. A capture's relaxation and emission peak are more sensitive to that."}, "notes": ["Charges from +1 to −1 were calculated, in a supercell of 80 atoms whose images lie 10.7 Å apart. There, at one mean-value k-point, away from Γ, VASP relaxed 15 defect structures with PBEsol, and then, with r²SCAN, the best at each charge that the defect held. A relaxation stops, often at its first step in the second functional, once it is predicted to gain under 4 meV more in the first or 8 meV in the second, and that gain is counted. One that runs out of steps may have up to 50 meV left. The size correction (after Kumagai and Oba) uses a static permittivity of 26 to 29 by axis.", "The remaining notes are on the crystal's structure and ground state.", "The gap in r²SCAN is typically 20 to 30% too narrow, by our tests."], "caution": "Some of these results are doubtful; see the notes after them.", "values": {"host_band_gap_eV": 5.31, "stable_charges": [1, 0, -1], "transition_levels": [{"charges": "+1/0", "above_valence_band_eV": 4.46, "below_conduction_band_eV": 0.86}, {"charges": "0/-1", "above_valence_band_eV": 5.29, "below_conduction_band_eV": 0.03}], "formation_energy_with_fermi_level_at_valence_band_top_eV": {"+1": -2.1, "0": 2.36, "-1": 7.65}, "formation_energy_with_fermi_level_in_mid_gap_eV": 0.56, "growth_for_these_energies": {"favours_the_defect": "most", "chemical_potentials_from_elements_at_0_K_eV": {"Zr": -0.85, "La": -2.03}, "in_equilibrium_with": ["solid Al₂O₃ from the Materials Project", "solid ZrAl₂ from the Materials Project", "solid ZrO₂ from the Materials Project"]}, "unpaired_electrons": {"+1": 0, "0": 1, "-1": null}, "capture_of_a_carrier": {"charge_before": 0, "captures": "hole", "zero_phonon_line_eV": 4.46, "relaxation_energy_eV": null, "mean_phonon_energy_meV": null, "huang_rhys_factor": null, "classical_barrier_to_nonradiative_capture_eV": null, "emission_peak_if_radiative_eV": null, "emission_width_at_300_K_eV": null}}, "structure": {"cell": {"a": 5.368, "c": 13.11}, "sites": [["La", "6a", 0, 0, 0.25], ["Al", "6b", 0, 0, 0], ["O", "18e", 0.4704, 0, 0.25]], "relaxed_in": "r²SCAN", "starting_structure": "a measured one from the Crystallography Open Database"}, "ground_state": {"method": "r²SCAN", "program": "our DFT code", "energy_above_hull_meV_per_atom": 0, "magnetic_order": "none"}, "notes_on_the_results": {"notes": ["Aligned by the mean electrostatic potential, HSE06's valence-band top lies 0.78 eV below r²SCAN's, and its conduction-band bottom 0.15 eV above r²SCAN's, whose gap is 4.38 eV with the supercell's settings. Unless it is said below, a deep level stays put while those edges move, so its depth changes by that edge's shift.", "The formation energies and levels are from single points in our DFT code with r²SCAN, at the same k-point, on the structures that VASP relaxed: the perfect cell's and the defect's at charges of +1, 0 and −1. The elements' energies are our DFT code's too, as the chemical potentials are. The structures, the spins, the orbitals that decide which states count, the changes in the larger supercell and the relaxation that follows a capture are VASP's. So are r²SCAN's own gap and band edges above, and the energy by which the perfect crystal traps a carrier, which therefore compares only roughly with the energies here.", "With r²SCAN, VASP also relaxed the states that are stable or nearly so in a larger supercell, of 200 atoms whose images lie 14.2 Å apart, and corrected them likewise. That changed their energies by −0.01 eV at +1, +0.10 eV at 0 and +0.10 eV at −1. The results include those changes, while the structures, the relaxation that follows a capture and any other state's energy are the first cell's. Counting from the valence-band top, the first cell alone gave (+1/0) at 4.35 eV; (0/−1) at 5.28 eV. A still larger cell might move (+1/0) by up to as much again, either way.", "At a charge of +1, it has 9 O at 2.24 to 2.77 Å, where La had 12 O at 2.53 to 2.84 Å (of which 3 O are now 3.11 to 3.17 Å away), and lies 0.3 Å off the site. At a charge of 0, with one unpaired electron and 81% of the atoms' spin on one Zr, it has 7 O at 2.25 to 2.91 Å, where La had 12 O at 2.53 to 2.84 Å (of which 5 O are now 2.99 to 3.31 Å away), and lies 0.6 Å off the site. At a charge of −1, it has 7 O at 2.23 to 2.94 Å, where La had 12 O at 2.53 to 2.84 Å (of which 5 O are now 2.94 to 3.40 Å away), and lies 0.7 Å off the site.", "At a charge of 0 the defect can capture a hole from the valence-band top, which frees 4.46 eV. The energy that the atoms then give to phonons is too sensitive to the small forces that were left on the initial structure, so it isn't given, and nor is what follows from it. Any error in HSE06's gap passes into these energies. Transitions within Zr's own d or f shells weren't calculated. The hole is taken from its band's edge, though by this method it first traps itself in this crystal, by 0.33 eV, which would lower the zero-phonon line by as much.", "Where Zr has a partly filled d or f shell, its levels are less sure, since r²SCAN misplaces such a shell. The spin isn't settled, since in the first supercell, with two unpaired electrons the charge of −1 lies only about 0.04 eV higher than with none. Much of the conduction-band bottom lies on La, whose 4f levels r²SCAN misplaces, so the defect's levels are less sure than usual.", "O₂ is taken as no richer than at 1000 K and 1 bar, and all else is at 0 K. With the Fermi level less than 2.10 eV above the valence-band top its energy is below zero, so it would form until it had pushed the Fermi level back.", "The level (0/−1) lies inside r²SCAN's own conduction band, and would leave the gap if it moved with that edge to HSE06's. The level (0/−1) lies so near the conduction-band bottom that the charge −1 may not be stable. Each charge's spin was chosen at a k-point that splits degenerate levels, and in PBEsol unless another came close there, so a higher one may be the true one. Only the nearest neighbours are listed, so longer bonds may be left out. HSE06 often makes so wide a gap too narrow, by a few tenths of an eV or, in the widest, by over 2 eV, so levels may lie further from one edge or both than is given, and one just inside the true gap may be missed. The edges' error also passes into the formation energies of charged states, and of those with a shallow or localised carrier."]}, "run_times": {"this_property": ["Our DFT code, r²SCAN single point, 5 runs: from 4 s (10 atoms, 108 k-points) to 39 s (80 atoms, 1 k-point, spin-polarised) on 4 vCPUs, summing to 1.9 min.", "Our DFT code, HSE06 single point with band energies (10 atoms, 4×4×4 k-mesh, bands at 1 k-point): 13 s on 16 vCPUs (AMD EPYC).", "Our DFT code, r²SCAN single point with band energies (10 atoms, 6×6×6 k-mesh, bands at 4 k-points): 5 s on 4 vCPUs (AMD EPYC).", "Our DFT code, r²SCAN DFPT Γ-point phonons, permittivity and Born charges with their ground state (10 atoms, 108 k-points, further k-points of its own for the field's response): 20 s on 16 vCPUs (Intel Xeon).", "pydefect, finite-size charge corrections, 18 runs: 2 to 6 s each on 4 vCPUs, summing to 55 s.", "Its runs, timed or not, include those on the perfect crystal, and any on an element, but not those behind its hull of competing phases."]}}